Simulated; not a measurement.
{"formula": "C8H24FeN2Se10Sn4", "space_group": "I-4", "property": "Mössbauer parameters", "of": {"nucleus": "119Sn"}, "method": {"name": "r²SCAN+rVV10", "program": "dft", "known_error": "In our tests its isomer shifts missed 27 measured ones by 0.12 mm/s on average, and its splittings were typically a quarter off, and too large for tin(II)."}, "notes": ["The parameters are for atoms at rest. Velocities are for the γ ray of 23.87 keV. The splitting has the sign of eQVzz, for the excited level's tabulated quadrupole moment Q of −132 mb (Stone, IAEA, INDC(NDS)-0833, 2021).", "The hyperfine field rests on the calculated magnetic order, leaves out its orbital and dipolar parts, and isn't given as a value. At Sb in Pd₂MnSb it was 15% too large (Phys. Rev. C 13, OSTI 7362589).", "The isomer shift is against CaSnO₃ or SnO₂, from the density at the nucleus by a straight line that is fitted to the measured shifts of 27 sites. How well it ranks similar crystals hasn't been tested.", "Spin–orbit coupling is left out, which can move the gradients at and beside Sn. In our tests it moved some heavy elements' by next to nothing, and Bi's in Bi₂Se₃ by over half.", "The gradients are those of the magnetic state, whose order, uneven filling of the orbitals or slight distortion can give a site a gradient or an asymmetry that the structure's symmetry forbids.", "The remaining notes are on the crystal's structure and ground state.", "Without a U, the gap in r²SCAN+rVV10 of a compound with moments on an open d shell can be several times too narrow.", "r²SCAN+rVV10 can choose the wrong magnetic order, or give one to a crystal that really has none."], "caution": "The crystal's structure or ground state is in some doubt; see the notes after the results.", "structure": {"cell": {"a": 9.816, "c": 15.344}, "sites": [["N", "2a", 0, 0, 0], ["N", "2c", 0, 0.5, 0.25], ["H", "8g", 0.0226, 0.15, 0.0963], ["H", "8g", 0.0557, 0.3624, 0.1519], ["H", "8g", 0.0527, 0.7066, 0.2354], ["H", "8g", 0.0649, 0.1384, 0.9029], ["H", "8g", 0.0944, 0.378, 0.3454], ["H", "8g", 0.1021, 0.8118, 0.0143], ["Fe", "2b", 0, 0, 0.5], ["Sn", "8g", 0.0793, 0.3097, 0.6563], ["C", "8g", 0.0324, 0.6194, 0.1934], ["C", "8g", 0.0593, 0.8906, 0.0562], ["Se", "4f", 0, 0.5, 0.5538], ["Se", "8g", 0.1153, 0.7811, 0.7489], ["Se", "8g", 0.118, 0.8165, 0.4266]], "relaxed_in": "r²SCAN+rVV10", "starting_structure": "a measured one from the Crystallography Open Database"}, "values": {"sites": {"Sn": {"isomer_shift_mm_per_s": 1.62, "quadrupole_splitting_mm_per_s": 0.59, "Vzz_1e21_V_per_m2": -6.96, "asymmetry": 0.29, "Vzz_axis": "towards a neighbouring Se", "contact_hyperfine_field_T": null}}}, "ground_state": {"method": "r²SCAN+rVV10", "program": "dft", "energy_above_hull_meV_per_atom": 79, "magnetic_order": "ferromagnetic", "kind_of_order_is_decided_in_this_method": false}, "notes_on_the_results": {"notes": ["At Sn the calculation gives a contact hyperfine field of −11.8 T, counted as positive along the crystal's net spin moment.", "By Löwdin's projections, Sn's valence shell holds 1.26 s and 2.07 p electrons, of which the p orbital along the axis of Vzz holds 0.71 electrons, and the two across it 0.68 each on average. These counts move charge from anions to cations, so they compare only between sites with like neighbours, and to about 0.03 electron. In our tests an imbalance of under 0.2 electron followed the gradient poorly. In a few test crystals an s electron was worth about +3.6 mm/s of shift, and a p electron −0.4.", "The remaining notes are on the crystal's structure and ground state.", "The magnetic order is undecided, since the lowest states are too close to rank with confidence. The spins lie 9.8 Å or more apart and hardly couple, so they would be paramagnetic at all but the lowest temperatures."]}, "run_times": {"this_property": ["r²SCAN+rVV10 single point with electric field gradients (49 atoms, 4×4×4 k-mesh, spin-polarised): 1.8 min on 16 vCPUs (AMD EPYC).", "r²SCAN+rVV10 single point (49 atoms, 4×4×4 k-mesh, spin-polarised): 2.4 min on 16 vCPUs (AMD EPYC).", "Together these used 67 vCPU-minutes."]}}